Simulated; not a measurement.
{"material": "amorphous B₇₇N₂₃ at 2.169 g/cm³", "family": "covalent amorphous films", "design": {"base": "B", "second": "N", "second_percent": 23, "third": null, "third_percent": 0, "fourth": null, "fourth_percent": 0, "packing": 74}, "nominal_atomic_percent": {"B": 77.0, "N": 23.0}, "method": "One cell of this glass, which learned potentials quenched from the melt and DFT then relaxed. One cell's values scatter about the glass's. Springs hindered gas molecules from forming while it was hot, and where there is Si they also hinder any O from bonding to C or H. The density is an input. So fast a quench leaves far more dangling bonds than a real film has, and the composition may really crystallise or unmix. VASP then calculated the cells in r²SCAN+rVV10 at one k-point, without spin. A cell counts as relaxed if no force is over 0.15 eV/Å. A learned potential proposes how the ions follow a strain or a field, and directions in which it slides are pinned. That can leave one cell's modulus a fifth too high. The moduli are Voigt's averages, an upper bound. Neighbours are counted within 0.4 Å of the sum of their covalent radii but not across four-membered rings, and their means are over the atoms other than hydrogen. The mean bond length averages each kind of bond's median, and leaves out bonds to hydrogen. The formation energy is from the elements' crystals and molecules, whose runs had their own cutoff and k-meshes, with no correction. The electrons' responses are plain r²SCAN's. The spectrum is of independent electrons on a finer mesh, with the empty bands raised by HSE06's shift. The index is at 633 nm, from ε∞ in a finite field, with that spectrum's dispersion. A defect's absorption can pull a cell's index below √ε∞.", "check_against_measurements": {"summary": "Against measurements on deposited films, at their measured densities, this method's mean error, and its root-mean-square error in a change, were: Young's modulus 15% high and 31% (9 cases, and 4 with no value); index 31% high and 76% (10 cases, and 7 with no value); dielectric constant κ 4% low and 23% (13 cases, and 1 with no value). Over amorphous materials of all sorts, they were 1% high and 2% for 50 bond lengths, and 1% high and 13% for 53 coordination numbers. The index did no better than predicting no change. No formation energy or thermal conductivity was compared.", "properties": {"Young's modulus": {"bar": "missed, with an error in a change of 31%, against a bar of 22% and 143% for predicting no change", "least_change_taken_as_resolved": "37%"}, "dielectric constant κ": {"bar": "missed, with an error in a change of 23%, against a bar of 15% and 40% for predicting no change", "least_change_taken_as_resolved": "27%"}, "mean bond length": {"bar": "missed, with an error in a change of 2.7% among films, against a bar of 2% and 22% for predicting no change", "least_change_taken_as_resolved": "4%"}, "mean coordination number": {"bar": "missed, with an error in a change of 13% (15% among films), against a bar of 10% and 69% for predicting no change", "least_change_taken_as_resolved": "17%"}}, "failed": {"refractive index": "an error in a change of 76%, against a bar of 3.5% and 18% for predicting no change"}}, "atoms_in_the_cell": {"B": 77, "N": 23}, "density_g_per_cm3": 2.169, "youngs_modulus_gpa": 223.033, "mean_coordination": 4.24, "mean_bond_length_angstrom": 1.671, "formation_energy_ev_per_atom": -0.254, "pressure_gpa": -3.138, "bulk_modulus_gpa": 141.003, "shear_modulus_gpa": 90.197, "hse06_gap_between_levels_at_gamma_ev": 0.791, "failures": ["It gave no response to a field. Its ε∞ was very uneven or far too large, as a level in the gap can make it, and is left out."], "structure_from_the_learned_potential": {"cubic_cell_side_angstrom": 9.597, "positions_angstrom": {"B": [[0.444, 7.896, 7.765], [8.264, 3.203, 3.447], [3.467, 8.236, 5.097], [2.938, 1.736, 1.989], [4.162, 1.798, 8.013], [4.483, 8.441, 8.217], [6.072, 6.539, 1.421], [2.69, 1.132, 5.12], [9.032, 4.211, 0.528], [6.592, 3.223, 0.152], [2.804, 4.678, 2.99], [3.26, 8.27, 2.504], [0.508, 2.037, 4.811], [3.888, 7.01, 6.133], [3.836, 0.248, 2.338], [8.402, 0.877, 3.79], [4.864, 2.429, 3.957], [9.46, 9.351, 5.814], [5.943, 0.266, 6.382], [3.541, 0.381, 8.833], [7.668, 7.357, 1.789], [1.57, 4.949, 1.81], [1.81, 8.47, 0.15], [2.999, 5.725, 6.77], [5.091, 0.638, 3.56], [5.167, 4.437, 5.306], [5.31, 7.386, 5.15], [5.655, 2.202, 1.149], [7.791, 0.191, 0.275], [3.447, 1.444, 3.63], [8.292, 5.691, 3.797], [0.724, 2.843, 2.34], [5.159, 2.854, 5.649], [5.501, 0.516, 1.832], [4.036, 6.629, 7.819], [6.219, 4.672, 2.926], [4.186, 4.748, 7.954], [6.269, 6.056, 9.407], [5.632, 4.473, 8.999], [2.637, 7.311, 1.064], [3.186, 3.23, 7.735], [1.268, 1.324, 0.382], [1.337, 5.536, 6.937], [3.831, 4.096, 6.354], [3.793, 7.488, 9.38], [4.02, 2.916, 1.165], [5.139, 5.868, 4.385], [1.832, 3.205, 6.584], [4.238, 1.179, 0.791], [8.092, 9.047, 1.697], [4.33, 7.205, 1.425], [8.588, 8.152, 0.296], [9.052, 4.416, 5.975], [5.251, 3.338, 2.453], [3.454, 6.11, 3.653], [6.282, 8.358, 6.033], [5.336, 1.667, 6.84], [4.036, 0.296, 7.064], [0.781, 0.558, 8.201], [5.01, 5.902, 2.642], [3.562, 3.135, 2.918], [5.541, 7.07, 6.911], [6.949, 8.603, 9.07], [5.502, 7.685, 0.231], [9.378, 6.816, 5.716], [5.554, 9.139, 4.803], [8.43, 1.759, 9.522], [6.186, 1.84, 2.857], [8.74, 8.105, 3.775], [6.462, 8.929, 1.155], [3.633, 5.335, 5.193], [6.148, 8.637, 7.641], [5.63, 5.731, 7.897], [0.537, 6.397, 0.251], [7.802, 6.476, 0.152], [3.874, 3.632, 9.205], [6.668, 3.456, 6.051]], "N": [[9.216, 0.956, 5.036], [1.464, 1.731, 1.694], [8.046, 3.128, 0.211], [0.219, 1.557, 9.021], [1.672, 6.142, 1.034], [3.074, 7.623, 3.769], [0.182, 2.957, 3.682], [7.937, 3.614, 6.205], [0.472, 6.726, 6.983], [8.974, 5.587, 0.07], [7.584, 1.98, 3.333], [0.489, 7.797, 9.293], [7.616, 4.505, 3.256], [8.583, 9.311, 3.037], [9.162, 8.108, 5.147], [0.512, 4.0, 1.466], [0.329, 9.234, 7.202], [1.721, 2.114, 5.664], [8.933, 5.617, 5.092], [3.199, 9.552, 5.822], [0.795, 4.268, 6.611], [8.303, 6.934, 3.088], [2.025, 0.232, 9.14]]}}, "structure_relaxed_by_dft": {"cubic_cell_side_angstrom": 9.597, "positions_angstrom": {"B": [[0.468, 7.897, 7.755], [8.255, 3.22, 3.449], [3.396, 8.221, 5.136], [2.89, 1.773, 2.019], [4.281, 1.87, 7.871], [4.477, 8.466, 8.288], [6.1, 6.558, 1.316], [2.704, 1.14, 5.172], [9.069, 4.239, 0.551], [6.65, 3.269, 0.228], [2.757, 4.691, 3.085], [3.214, 8.329, 2.486], [0.482, 2.032, 4.83], [3.99, 6.963, 6.078], [3.815, 0.297, 2.368], [8.408, 0.872, 3.778], [4.873, 2.49, 3.945], [9.467, 9.335, 5.806], [6.125, 0.248, 6.331], [3.471, 0.561, 8.844], [7.619, 7.354, 1.805], [1.552, 4.993, 1.89], [1.81, 8.496, 0.158], [3.006, 5.727, 6.686], [5.118, 0.642, 3.564], [4.987, 4.277, 4.941], [5.496, 7.294, 5.117], [5.631, 2.24, 1.15], [7.812, 0.218, 0.236], [3.446, 1.466, 3.676], [8.25, 5.69, 3.82], [0.712, 2.876, 2.367], [5.108, 2.892, 5.711], [5.477, 0.567, 1.805], [4.058, 6.618, 7.787], [6.172, 4.7, 2.949], [4.196, 4.783, 7.918], [6.399, 5.654, 9.418], [5.477, 4.412, 9.034], [2.625, 7.326, 1.083], [3.169, 3.308, 7.691], [1.207, 1.375, 0.38], [1.34, 5.521, 6.924], [3.963, 4.126, 6.292], [3.757, 7.403, 9.355], [3.992, 2.953, 1.169], [5.143, 5.866, 4.287], [1.749, 3.158, 6.661], [4.178, 1.229, 0.806], [8.074, 9.045, 1.695], [4.32, 7.087, 1.384], [8.537, 8.159, 0.236], [9.005, 4.385, 5.997], [5.235, 3.359, 2.433], [3.468, 6.21, 3.614], [6.387, 8.332, 6.005], [5.618, 1.747, 6.849], [3.846, 0.124, 7.215], [0.756, 0.577, 8.192], [4.963, 5.954, 2.547], [3.527, 3.165, 2.921], [5.641, 7.003, 6.899], [7.01, 8.622, 8.992], [5.299, 8.055, 0.348], [9.379, 6.799, 5.72], [5.694, 9.17, 4.8], [8.439, 1.78, 9.51], [6.19, 1.861, 2.858], [8.746, 8.098, 3.771], [6.495, 9.021, 1.057], [3.588, 5.307, 5.092], [6.108, 8.636, 7.611], [5.672, 5.642, 7.866], [0.555, 6.412, 0.263], [7.802, 6.453, 0.116], [3.864, 3.651, 9.187], [6.853, 2.846, 6.498]], "N": [[9.196, 0.944, 5.038], [1.427, 1.761, 1.695], [8.075, 3.151, 0.264], [0.204, 1.62, 8.968], [1.667, 6.16, 1.074], [3.058, 7.683, 3.788], [0.176, 2.969, 3.717], [7.933, 3.504, 6.235], [0.504, 6.718, 6.982], [9.001, 5.6, 0.073], [7.588, 1.987, 3.315], [0.499, 7.811, 9.293], [7.592, 4.511, 3.253], [8.588, 9.306, 3.023], [9.21, 8.089, 5.128], [0.515, 4.039, 1.514], [0.333, 9.232, 7.2], [1.697, 2.082, 5.715], [8.876, 5.596, 5.128], [3.211, 9.529, 5.905], [0.748, 4.247, 6.645], [8.262, 6.933, 3.102], [1.99, 0.272, 9.161]]}}, "run_times": ["melt and quenches on learned NEPs in LAMMPS, and an anneal on PET-MAD-S 1.6, 6 runs (100 atoms): 3,589 to 3,844 s each on 4 vCPUs (AMD EPYC).", "r²SCAN+rVV10 relaxation in VASP, 6 runs (100 atoms): 302 to 1,402 s each on 16 vCPUs (AMD EPYC, Intel Xeon).", "r²SCAN response to a field in VASP, 3 runs (100 atoms): 595 to 2,647 s each on 16 vCPUs (AMD EPYC).", "a step, with no result: 2,351 s on 16 vCPUs (AMD EPYC).", "r²SCAN+rVV10 elastic constants in VASP, 5 runs (100 atoms): 580 to 1,482 s each on 16 vCPUs (AMD EPYC, Intel Xeon).", "HSE06 levels in VASP, 4 runs (100 atoms): 34 to 73 s each on 16 vCPUs (AMD EPYC, Intel Xeon).", "r²SCAN optical spectrum in VASP, 4 runs (100 atoms): 137 to 142 s each on 16 vCPUs (AMD EPYC).", "r²SCAN response to a field in VASP, with no result: 2,673 s on 16 vCPUs (Intel Xeon).", "r²SCAN+rVV10 force constants in VASP, with no result: 221 s on 16 vCPUs (Intel Xeon).", "r²SCAN+rVV10 force constants in VASP (100 atoms): 392 s on 16 vCPUs (AMD EPYC).", "r²SCAN+rVV10 elastic constants in VASP, with no result: 230 s on 16 vCPUs (AMD EPYC)."]}